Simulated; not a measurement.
{"formula": "Co4ZnSi3", "space_group": "R3", "property": "surface energy and work function", "of": {"face": "(0 1 -1 2)", "terminations": ["Zn, with Si at 0.40 Å beneath it as cut", "CoSi, with Co at 0.61 Å beneath it as cut"]}, "method": {"name": "r²SCAN on a slab", "program": "dft", "known_error": "In our r²SCAN tests on four faces of Fe and Ni, work functions were 0.25 to 1.0 eV too low, and Fe's mean surface energy matched measurement; other magnets' are untested."}, "notes": ["The slab was started in the crystal's magnetic order, and no other was tried at the face.", "The surface stress is rough: in our test on one face of a metal, it went from 0.8 to 1.9 N/m with the mesh and the thickness.", "The moments are sizes, for each element's outermost atoms, however deep those lie. Each is within a sphere whose radius is about 0.4 of its atom's shortest bond, so a change in that bond at the face changes the value by that alone.", "The cut breaks 25.3 Co–Si (2.26 to 2.49 Å), 14.4 Co–Co (2.64 to 2.81 Å), 14.4 Co–Zn (2.39 to 2.46 Å) and 7.2 Zn–Si (2.73 Å) bonds per nm², for the two new faces together.", "The slab's two sides differ, so its energy and stress are their means, and any pair of numbers is in the order of the terminations.", "The slab is bare and stoichiometric. A learned potential (PET-OMat) chose its cut and starting positions, from which r²SCAN relaxed it, with its middle held. A reconstruction may have been missed, and no other thickness was tried.", "The remaining notes are on the crystal's structure and ground state.", "r²SCAN puts the magnetic metals Cr, Fe and Co too low in energy beside many of their compounds, so one that has been made can seem unstable, most of all where that element is among its competing phases.", "r²SCAN can give a metal moments that are too large, or that the real one lacks, and can choose the wrong order."], "structure": {"cell": {"a": 6.229, "c": 7.838}, "sites": [["Co", "3a", 0, 0, 0], ["Co", "9b", 0.0129, 0.2571, 0.466], ["Zn", "3a", 0, 0, 0.6966], ["Si", "9b", 0.1005, 0.7102, 0.9038]], "relaxed_in": "r²SCAN", "starting_structure": "a calculated one, made by putting other elements into a structure from the Materials Project or the Crystallography Open Database and relaxing it with the learned potential PET-OMat", "slab": {"atoms": 32, "thickness_A": 12.7, "surface_cell": {"a": 4.45, "b": 6.23, "gamma": 90.0}}}, "values": {"mean_surface_energy_J_per_m2": 2.1, "work_function_eV": [4.34, 4.5], "mean_tensile_surface_stress_averaged_over_directions_N_per_m": 2.4, "outer_atoms_move_out_from_slab_middle_A": [{"Zn": -0.01}, {"Co": -0.19, "Si": -0.14}], "moment_within_spheres_of_topmost_atoms_μB": [{"Co": 0.84}, {"Co": 1.79}], "their_moment_within_spheres_in_the_crystal_μB": [{"Co": 0.69}, {"Co": 0.69}]}, "ground_state": {"method": "r²SCAN", "program": "dft", "energy_above_hull_meV_per_atom": 31, "magnetic_order": "ferromagnetic"}, "notes_on_the_results": {"notes": ["Another cut of this face gives 2.2 J/m², as the mean of its two sides."]}, "run_times": {"this_property": ["The learned potential PET-OMat, first guess at the structure, which DFT may not use (8 atoms): 8 s on 4 vCPUs (AMD EPYC).", "The learned potential PET-OMat, screening and relaxations of candidate slabs, 3 runs (at most 96 atoms): from 76 s (1 face) to 2.9 min (13 faces) on 16 vCPUs (AMD EPYC), summing to 5.7 min.", "r²SCAN relaxation in a fixed cell, 4 runs (spin-polarised, cell with vacuum): from 3.4 min (32 atoms, 54 k-points, 7 steps) to 7.8 min (32 atoms, 54 k-points, 5 steps) on 16 vCPUs (Intel Xeon), summing to 21 min.", "r²SCAN single point, 5 runs (spin-polarised): from 42 s (8 atoms, 2,457 k-points) to 5.3 min (24 atoms, 169 k-points, cell with vacuum) on 16 vCPUs, summing to 17 min.", "r²SCAN single point, 2 runs (spin-polarised): 6 s (8 atoms, 2,535 k-points) and 10 s (32 atoms, 117 k-points, cell with vacuum) on one H100 GPU.", "Together these used 12 vCPU-hours and 16 s of an H100.", "These runs were for 4 cuts of its faces together."]}}